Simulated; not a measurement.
{"formula": "RbK2SbF6", "space_group": "R3", "property": "band gap", "method": {"name": "HSE06, without phonons or spin–orbit coupling, but for the values that name the coupling", "program": "dft"}, "notes": ["The change that spin–orbit coupling makes to the gap is from HSE06 made self-consistent with it.", "Coordinates of k are in the reciprocal axes of the conventional cell."], "structure": {"cell": {"a": 6.681, "c": 14.965}, "sites": [["Rb", "3a", 0, 0, 0], ["K", "3a", 0, 0, 0.2398], ["K", "3a", 0, 0, 0.7445], ["Sb", "3a", 0, 0, 0.5027], ["F", "9b", 0.0211, 0.3739, 0.797], ["F", "9b", 0.0174, 0.7807, 0.5935]], "relaxed_in": "r²SCAN", "starting_structure": "a calculated one from the Alexandria database"}, "values": {"band_gap_eV": 5.9, "gap_type": "direct", "valence_top_at": "zone-boundary point k = (0, 0, 1.5)", "conduction_bottom_at": "zone-boundary point k = (0, 0, 1.5)", "least_direct_gap_eV": 5.9, "band_gap_with_spin_orbit_eV": 5.86, "least_direct_gap_with_spin_orbit_eV": 5.86}, "ground_state": {"method": "r²SCAN", "program": "dft", "energy_above_hull_meV_per_atom": 48, "band_gap_eV": 5.04, "band_gap_with_spin_orbit_eV": 5.0, "magnetic_order": "none"}, "notes_on_the_results": {"notes": ["The valence bands are as high at a point near k = (0.17, 0.17, 1.5), to within 0.01 eV."], "on_the_method": {"known_error": "In our tests on ten ionic halides to which it gave 4 to 6 eV, HSE06 was 1.1 to 2.6 eV narrower than the measured band gap."}}, "run_times": {"this_property": ["HSE06 single point with band energies, 2 runs (10 atoms, 3×3×3 k-mesh): 24 s (bands at 2 k-points) and 31 s (bands at 4 k-points) on 16 vCPUs (Intel Xeon).", "HSE06+SOC single point with band energies (10 atoms, 3×3×3 k-mesh, bands at 2 k-points): 2.3 min on 16 vCPUs (Intel Xeon).", "Together these used 51 vCPU-minutes."]}}